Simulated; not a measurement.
{"formula": "ZnMn3O7", "space_group": "R-3", "property": "band gap", "method": {"name": "HSE06, without phonons or spin–orbit coupling", "program": "dft", "known_error": "In our tests on 44 magnetic insulators of 3d metals, HSE06 missed the measured gap, mostly an edge of absorption, by 0.7 eV on average, and was usually too wide."}, "notes": ["The least direct gap is taken within one spin.", "HSE06's band edges were sought on its k-mesh, at points where the ground state's bands lie at or near their edges, and where its own levels pointed to a narrower gap. So a place that symmetry doesn't fix is usually taken from those bands, and is only rough.", "Excitations within a partly filled d shell can absorb light far below this gap.", "Coordinates of k are in the reciprocal axes of the conventional cell.", "The remaining notes are on the crystal's structure and ground state.", "A crystal with this formula and space group has been made, but this one began from another, predicted structure, and needn't have the same arrangement of atoms.", "r²SCAN+U+rVV10 can choose the wrong magnetic order, or give one to a crystal that really has none."], "caution": "The crystal's structure or ground state is in some doubt; see the notes after the results.", "values": {"band_gap_eV": 3.4, "gap_type": "indirect", "valence_top_at": "zone-boundary point k = (0, 0.5, 1)", "conduction_bottom_at": "near k = (0.3, 0.1, 0.03)", "least_direct_gap_eV": 3.49, "least_direct_gap_at": "near k = (0.33, 0.1, 0.06)", "sizes_of_the_largest_moments_within_atomic_spheres_μB": {"Mn": 2.62}}, "structure": {"cell": {"a": 7.547, "c": 14.066}, "sites": [["Zn", "6c", 0, 0, 0.1266], ["Mn", "18f", 0.0493, 0.2443, 0.6647], ["O", "6c", 0, 0, 0.2646], ["O", "18f", 0.0448, 0.2386, 0.4017], ["O", "18f", 0.0542, 0.2594, 0.9268]], "relaxed_in": "r²SCAN+U+rVV10 (U = 1.7 eV on Mn)", "starting_structure": "a calculated one from the Materials Project"}, "ground_state": {"method": "r²SCAN+U+rVV10", "program": "dft", "energy_above_hull_meV_per_atom": 31, "band_gap_eV": 2.08, "magnetic_order": "ferromagnetic"}, "notes_on_the_results": {"notes": ["Both edges belong to the majority spin.", "The remaining notes are on the crystal's structure and ground state.", "The crystal's relaxation moved far from the starting structure.", "The crystal's strongest bonds, judged by their lengths, formed layers before its relaxation, and now form a three-dimensional network."]}, "run_times": {"this_property": ["HSE06 single point with band energies (22 atoms, 50 k-points, bands at 4 k-points, spin-polarised): 96 s on 16 vCPUs (Intel Xeon)."]}}